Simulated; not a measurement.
{"formula": "CsGdZnSe3", "space_group": "Cmcm", "property": "magnetic ordering temperature, exchange couplings and magnons", "method": {"name": "r²SCAN+rVV10 fit to collinear orders' energies, with a classical Monte Carlo", "program": "The DFT code and UppASD 6.0.2", "known_error": "Our tests had too few crystals with such spins to give its error."}, "notes": ["The couplings are from the energies of collinear orders, with the relaxed crystal held. 12 runs were made, in cells of up to 24 atoms. The k-meshes have 16 to 48 points.", "The Curie–Weiss temperature is much rougher than an ordering temperature, and can have the wrong sign where couplings compete.", "A coupling's neighbours are the number of such pairs that an atom of its first site has, on average.", "The model lacks the coupling between spins two steps apart along a row of neighbours that repeats every 4.16 Å. Where other fits of ours had such a coupling, it made 23 of 149 otherwise stable orders unstable, so a spiral isn't ruled out for the crystal.", "With the same couplings, quantum spins S would have mean-field and Curie–Weiss temperatures (S + 1)/S times as large as these classical ones.", "The model leaves out the spins' dipolar energy, which matters where they order at a few kelvin.", "The remaining notes are on the crystal's structure and ground state.", "The gap in r²SCAN+rVV10 is typically 20 to 30% too narrow, by our tests.", "r²SCAN+rVV10 can choose the wrong magnetic order, or give one to a crystal that really has none."], "caution": "Some of these results are doubtful; see the notes after them.", "values": {"neel_temperature_K": 3.8, "mean_field_temperature_K": 9.0, "curie_weiss_temperature_K": -8.9, "model_keeps_the_order": true, "magnon_bandwidth_meV": 0.67, "fastest_magnon_speed_km_per_s": 0.41, "mean_spins_with_what_they_induce_μB": {"Gd": 7.0}, "chief_couplings": [{"pair": "Gd–Gd", "distance_Å": 4.16, "neighbours": 2, "spins": "opposed", "J_meV": -0.54}, {"pair": "Gd–Gd", "distance_Å": 5.5, "neighbours": 2, "spins": "opposed", "J_meV": -0.62}, {"pair": "Gd–Gd", "distance_Å": 6.89, "neighbours": 4, "spins": "parallel", "J_meV": 0.0}, {"pair": "Gd–Gd", "distance_Å": 8.16, "neighbours": 4, "spins": "half opposed", "J_meV": 0.0}]}, "structure": {"cell": {"a": 4.159, "b": 15.771, "c": 10.997}, "sites": [["Cs", "4c", 0, 0.2592, 0.25], ["Gd", "4a", 0, 0, 0], ["Zn", "4c", 0, 0.5407, 0.25], ["Se", "4c", 0, 0.9459, 0.25], ["Se", "8f", 0, 0.38, 0.5608]], "relaxed_in": "r²SCAN+rVV10", "starting_structure": "a measured one from the Crystallography Open Database"}, "ground_state": {"method": "r²SCAN+rVV10", "program": "dft", "energy_above_hull_meV_per_atom": 0, "magnetic_order": "antiferromagnetic"}, "notes_on_the_results": {"notes": ["They are fitted to E = −Σ J e·e over pairs of unit vectors, so a positive J favours parallel spins. There are 4 couplings, out to 8.2 Å, which take in those of longer bonds. The fit misses the energies by 0.00 meV per spin, where those energies span 2.3 meV per spin.", "All of one atom's couplings add up to: Gd +2.33 meV. In such a sum each counts as positive where it favours this order. In the model, parallel spins lie 2.3 meV per spin above this order, with the structure held.", "In the model this order is stable against every small turn, so no spiral, canting or other order lies lower.", "In one direction its order has next to no stiffness, since its layers or chains are hardly coupled or since couplings cancel, and a lone layer or chain of such spins never quite orders. So the Monte Carlo's figure is only an estimate: the temperature at which the order spreads across the finite sample that was simulated, or across one of its layers. Whether and where the real crystal orders would depend on its anisotropy and on quantum fluctuations, which are left out.", "The magnons are from linear spin-wave theory without anisotropy. The long waves' speed in the slowest direction couldn't be settled."]}, "run_times": {"this_property": ["r²SCAN+rVV10 single point, 11 runs (spin-polarised): from 11 s (12 atoms, 48 k-points) to 26 s (24 atoms, 20 k-points) on 16 vCPUs (AMD EPYC), summing to 3.3 min.", "r²SCAN+rVV10 single point (12 atoms, 48 k-points, spin-polarised): 30 s on 4 vCPUs (AMD EPYC).", "UppASD, classical Heisenberg Monte Carlo temperature scan with the model's ground state and spin waves (4 spins and 24 couplings per cell, supercells of some thousands of spins): 35 s on 16 vCPUs (AMD EPYC).", "Together these used 64 vCPU-minutes."]}}